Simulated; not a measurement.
{"step": "MoNCl* → MoCl* + N*", "face": "β-Mo₂N(001)", "about": "Part of a network of reactions for the thermal atomic layer deposition of Mo2N on itself. The slab was cut from the crystal at rev-vdW-DF2's lattice (a = 4.244, c = 7.987 Å), and is 10.3 Å thick, with its lowest 67% of atoms held and Mo and N outermost. In rev-vdW-DF2 it had the lowest surface energy of 12 endings with the film's own formula, of 8 low-index faces that aren't polar, each in its smallest cell. In rev-vdW-DF2's tests of this slab with Cl, CO and an adatom, a finer k-mesh than the energies' moved an energy of adsorption by up to 0.03 eV (1.3%), a wider cell (where the site was the same) by 0.01 eV (0.4%), and more held layers by 0.01 eV (0.6%), where the percentages are of those energies' mean size. In rev-vdW-DF2 3.5% of the bulk crystal's phonon modes are imaginary, down to 125i cm⁻¹, so it may distort, though this slab didn't. By that functional's static energies this ending would take up more N wherever the film is stable, so a lone fragment here binds to a face that would probably be partly covered. Vibrations are taken on a rigid slab, so by the reduced mass the stretch of a bond to one of its N, other than H's, can be a quarter or more too low. The film is taken to be this form of the crystal, though it may grow in another, or be amorphous.", "method": "Plane-wave PAW DFT in our DFT code. rev-vdW-DF2 made the structures and vibrations, from starts that learned potentials proposed, and r²SCAN+rVV10, optB88-vdW and RPBE are single points on those structures. optB88-vdW is close kin to rev-vdW-DF2, so their agreement shows little, and RPBE has no dispersion, so it binds large fragments too weakly. A star marks what is adsorbed. Each fragment is alone in its cell on a clean face, where a film that grows is crowded and rough. Energies are electronic, with no zero-point energy unless they say so. The slab is Mo72N36, with its lowest 72 atoms held, in a cell of 1.08 nm² by 27.5 Å, with a dipole correction. Its k-mesh is 2×2 shifted for structures and 3×3 shifted for energies, which are extrapolated from a Gaussian smearing of 0.2 eV. Each energy had a search for lower electronic states. rev-vdW-DF2's also tested for a magnet, and the other methods have spin only where it found one. Wavenumbers are with the slab held still, so by the reduced mass the stretch of a bond to one of its atoms is too low, by up to about half where that atom is much the lighter. Reactants and products are each at their lowest found, and apart, from runs that aren't among those timed here. Atoms count as bonded within 1.22 times the sum of their covalent radii plus 0.1 Å, and hollows of different stacking aren't told apart.", "search": "The learned potential PET-MAD began 18 scans and 40 guesses with the bonds half made, and refined the lowest, which it also tried at 24 other places. Another learned potential climbed from 32 copies of the lowest tops. DFT tried 1 of the lowest paths, and a lower one may exist. Moves between sites and conformers are taken to be faster than the step. One calculator jumped between all these structures, which is the likely cause of any warning on its trajectory's energy.", "known_errors": ["Against 15 barriers of small molecules on Ru, Rh, Ir and NiAl, derived from measurements (three are those of functionals that match molecular beams, one of them RPBE), the mean absolute error was 0.41 eV (46% of the mean size) in rev-vdW-DF2, 0.50 (55%) in r²SCAN+rVV10, 0.35 (39%) in optB88-vdW and 0.16 (18%) in RPBE. On average rev-vdW-DF2 put the 7 from the gas 0.56 eV (77%) too low, the 5 splittings on the surface 0.29 eV (31%) too low and the 3 recombinations 0.28 eV (22%) too high. In rev-vdW-DF2, 29 differences between them of over 0.2 eV (0.87 on average) were 58% off, and 86% had the right sign. So rev-vdW-DF2 missed our pass mark (0.2 eV and 25%, with differences under 50% off and 85% right in sign). RPBE met it. Trends between faces are barely tested. No measured case had a halogen, a precursor or a large ligand, or was on Mo or a silicide.", "In all 26 whole reactions that were checked against tabulated enthalpies (of metal halides, carbonyls and RuO₄), all four methods put the way from the gaseous precursor to the film too far uphill, by a mean 1.6 to 1.9 eV a molecule (47% to 57% of the mean size). Their spread doesn't show this error, and how it's shared among the steps is unknown.", "A random 162 steps were searched again on PET-MAD alone, about three times as hard and from another seed. In rev-vdW-DF2 its top was over 0.1 eV lower (about 14% of a typical barrier) in 24, and that much higher in 11. Only 10 of the lower ones were converged saddles that lead to the products, and those were at most 0.5 eV lower.", "As a test of the program alone, VASP made r²SCAN+rVV10 single points on the same structures for 1099 steps of smaller fragments without spin. Its barriers differed from our DFT code's by a mean 0.004 eV (0.6% of their mean size), and by at most 0.03."], "outcome": "The top is a saddle that was converged on DFT's forces, with a negative curvature along its mode. DFT relaxations from its two sides gave the structures before and after it. Those could stop at 0.05 eV/Å, so either may be a shelf and no true minimum.", "top_above_the_reactants_eV": {"rev-vdW-DF2": 0.93, "r²SCAN+rVV10": 0.98, "optB88-vdW": 0.87, "RPBE": 0.96, "range": "0.11 eV, 12% of their mean size (0.11 eV without RPBE)"}, "reaction_energy_eV": {"rev-vdW-DF2": 0.42, "r²SCAN+rVV10": 0.59, "optB88-vdW": 0.44, "RPBE": 0.43, "range": "0.17 eV, 36% of their mean size (0.17 eV without RPBE)", "signs": "agree"}, "rates": {"about": "By transition-state theory, at kT/h over the highest in free energy of the top and the two sides, with no tunnelling, diffusion or count of equivalent paths. Where two fragments meet, a constant is per site, and is to be multiplied by both coverages. The adsorbate's atoms vibrate harmonically on a rigid slab, with imaginary modes and those under 50 cm⁻¹ raised to that, which understates the entropy of what is loosely bound.", "°C": [200, 300, 400], "forward": {"rev-vdW-DF2_zero_point_change_to_the_top_eV": -0.04, "rev-vdW-DF2_prefactor_over_the_top_at_300_°C_per_s": "5.5e+12", "log10_rate_constant_per_s": {"rev-vdW-DF2": [3.2, 4.9, 6.1], "r²SCAN+rVV10": [2.7, 4.5, 5.7], "optB88-vdW": [3.9, 5.5, 6.6], "RPBE": [2.9, 4.6, 5.9], "range": [1.2, 1.0, 0.9], "range_without_RPBE": [1.2, 1.0, 0.9]}}, "backward": {"rev-vdW-DF2_zero_point_change_to_the_top_eV": -0.01, "rev-vdW-DF2_prefactor_over_the_top_at_300_°C_per_s": "9.2e+11", "log10_rate_constant_per_s": {"rev-vdW-DF2": [6.6, 7.6, 8.2], "r²SCAN+rVV10": [7.8, 8.6, 9.1], "optB88-vdW": [7.5, 8.3, 8.9], "RPBE": [6.4, 7.4, 8.1], "range": [1.4, 1.2, 1.0], "range_without_RPBE": [1.2, 1.0, 0.9]}}}, "in_rev-vdW-DF2": {"apart": {"MoNCl*": "Mo to 4 Mo; Cl to 1 Mo; N to 1 Mo", "MoCl*": "Mo to 5 Mo", "N*": "N to 4 Mo"}, "along_the_path": {"before": {"eV_against_the_top_on_the_structures_mesh": -0.28, "parting_Mo1–N3_Å": 2.08, "bonded": "Mo to 3 Mo and 1 N; Cl to 1 Mo; N to 3 Mo"}, "top": {"eV_against_the_top_on_the_structures_mesh": 0.0, "parting_Mo1–N3_Å": 2.72, "bonded": "Mo to 3 Mo and 1 N; Cl to 1 Mo; N to 4 Mo"}, "after": {"eV_against_the_top_on_the_structures_mesh": -0.17, "parting_Mo1–N3_Å": 3.43, "bonded": "Mo to 2 Mo and 1 N; Cl to 1 Mo; N to 5 Mo"}}, "at_the_top": {"bonds_to_the_slab_Å": {"Mo1–N(s)": [1.92], "Mo1–Mo(s)": [2.29, 2.69, 3.17], "Cl2–Mo(s)": [2.64], "N3–Mo(s)": [2.04, 2.13, 2.17, 2.35]}, "own_bonds_Å": {"Mo1–Cl2": 2.56}, "bader_charge_e": -1.09, "bader_charges_e": {"Mo1": 0.81, "Cl2": -0.64, "N3": -1.26}, "work_function_eV": {"clean": 4.15, "with_it": 4.3}, "d_band_centre_of_the_bonded_atoms_when_clean_eV": -0.32, "largest_move_of_a_slab_atom_Å": 1.51, "wavenumbers_cm-1": "93i 88 132 162 202 209 246 379 450", "structure_Å": "Mo1 0.00 0.00 1.54; Cl2 -2.44 0.44 2.15; N3 0.87 2.41 0.62; Mo(s) -0.47 1.07 -0.43; N(s) 1.03 -1.54 1.06; Mo(s) 2.33 1.25 -0.21; Mo(s) -0.53 -1.97 -0.21; Mo(s) -3.47 0.95 -0.22; Mo(s) 2.40 3.96 -0.27; Mo(s) -0.36 3.90 -0.26"}}, "notes_on_the_results": {"doubts": ["The top moves an atom of the slab by 1.51 Å, so it doesn't simply lie on the face as that was cut."]}, "run_times": ["a search for a fragment's poses with the learned potential PET-MAD (111 atoms): 442 s on 16 vCPUs (Intel Xeon).", "a search for a step's saddles with the learned potential PET-MAD (111 atoms): 748 s on 16 vCPUs (Intel Xeon).", "rev-vdW-DF2 search for a saddle and its ends in our DFT code, with the learned potential PET-MAD choosing the steps (111 atoms): 577 s on 16 vCPUs (AMD EPYC).", "rev-vdW-DF2 relaxation of a slab in our DFT code (108 atoms): 56 s on 16 vCPUs (AMD EPYC).", "rev-vdW-DF2 single point on a slab in our DFT code, with a search for lower electronic states, 3 runs (108 to 111 atoms): 31 to 1,487 s each on 16 vCPUs (AMD EPYC, Intel Xeon).", "r²SCAN+rVV10 single point on a slab in our DFT code, with a search for lower electronic states, 2 runs (108 to 111 atoms): 205 to 227 s each on 16 vCPUs (AMD EPYC).", "optB88-vdW single point on a slab in our DFT code, with a search for lower electronic states, 2 runs (108 to 111 atoms): 95 to 96 s each on 16 vCPUs (Intel Xeon).", "RPBE single point on a slab in our DFT code, with a search for lower electronic states, 2 runs (108 to 111 atoms): 122 to 128 s each on 16 vCPUs (Intel Xeon).", "searches for saddles and their ends with a learned potential, and not DFT (111 atoms): 22 s on one shared H100.", "rev-vdW-DF2 force constants of an adsorbate by finite differences in our DFT code (111 atoms): 336 s on 16 vCPUs (AMD EPYC)."]}